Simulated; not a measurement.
{"film": "amorphous HfAl₂O₅", "guest": "Ca", "method": "Plane-wave PAW DFT in our DFT code, at Γ, in fixed periodic cells with one added atom of the guest. Many starts were proposed by a learned potential, and r²SCAN found every structure here, with a cutoff of 330 eV, coarse grids and a held total spin. Energies are single points at those structures, with a free spin and the program's search for lower electronic states, in r²SCAN, r²SCAN+rVV10 and PBEsol at 570 eV, and in HSE06 and DD-PBE0 at 510 eV. (The cutoffs are smooth, and the program's warnings quote their upper ends, 10% higher.) Another method may prefer another site, spin or path than r²SCAN's. DD-PBE0 is PBE0 with 1/ε∞ of exact exchange, here 0.3. A full shell with a wide gap was tested for a magnetic state only in r²SCAN. There is no spin–orbit coupling, and no thermal or zero-point term. A cell's highest filled and lowest empty Kohn–Sham levels are given where they lie at the guest, shifted for its images, which can put them outside the gap.", "cells": "The film is modelled by 6 periodic cells, with no surface, which were chosen from 8 for a low energy and a wide gap. First the learned potential PET-MAD-S 1.6 quenched them from the melt at a median rate of about 70 K/ps, with springs to keep hot anions from pairing. r²SCAN, in an earlier build of our DFT code, then aged each by keeping whichever of over 100 local disturbances lowered it, and r²SCAN+rVV10 relaxed it to zero stress. This record uses 2 of them.", "check_against_measurements": "We found no measured energy of solution or charge level to check these against. Ten ions' bonds in silica, two silicate glasses and As₂Se₃ were a mean of 3.7% from those in X-ray absorption, and mostly too long, which missed our mark of 3%. The measured ions have compensating charges nearby, which these lack, and six are in a glass of another composition.", "known_errors": "Cells scatter by a median 0.14 eV, and in 10 trials another seed's first search moved the stablest energy by a mean of 0.15 eV (each about 6% of a typical one), and at worst by 0.65 eV. In cells four times as large, 9 energies at charge +1 moved by a mean of 0.02 eV (about 1%), 16 at +2 by 0.10 eV (2%), and 10 at higher charges by 0.25 eV (5%), and at worst by 0.53 eV. About a tenth of charged sites have a potential that is centred away from the guest, and can be further off. VASP's r²SCAN, at the same structures, differed from 21 energies of solution by a mean of 0.04 eV (1.5%). A search twice as hard found a site over 0.1 eV lower for 16 of 81 charges, and ended that much higher for 3. Real films have rarer and deeper sites, and other defects, than a few small cells do, and their density may differ.", "film_alone": {"atoms_in_a_cell": {"Al": 28, "Hf": 14, "O": 70}, "density_g_per_cm3": 5.83, "r²SCAN_permittivity_at_Γ_as_a_median_of_three_cells": {"static": 13.56, "optical": 3.38}, "gap_at_Γ_eV": {"r²SCAN": 4.77, "r²SCAN+rVV10": 4.72, "PBEsol": 4.12, "HSE06": 5.89, "DD-PBE0": 7.15}}, "definitions": "An energy of solution is that of moving one atom from its own crystal (fcc Ca, relaxed in each semilocal method on a dense mesh), or from the vacuum, to the lowest site found in a cell. Any electrons go to or from the middle of that method's gap. A real contact sets another Fermi level, and each eV higher adds the charge × 1 eV, so a negative energy needn't mean that the metal dissolves. A charge is the whole cell's, and needn't be the guest's oxidation state. Its images are corrected by Kumagai and Oba's scheme. Charges from 0 to +2 were tried. A learned potential relaxed over 100 starts in a cell, in its voids and its bonds, and at each charge r²SCAN relaxed the lowest few and some others. In cell 1 r²SCAN also started from low sites found there for In, Sn and Mg. In cell 2 r²SCAN also started from low sites found there for Ta, Ru and Pt. The guest replaces no atom, so a slow reaction with the film could end lower. A charge has values only if r²SCAN leaves no loose electron, hole or spin in the film in at least half of the cells, though the film's own bonds may take up or give a pair of electrons. A level under 0 or over the gap lies in a band. Two of the film's atoms count as bonded up to 0.33 Å over their covalent radii's sum, unless both are Si, Ge, B or P and they share two or more N, O or C neighbours. A bond is listed as broken or made only if their distance also changes by over 0.5 Å, and a metal's contacts with metals, Si or Ge aren't listed.", "stablest_charge_at_mid-gap": {"r²SCAN": "+2", "r²SCAN+rVV10": "+2", "PBEsol": "+2", "HSE06": "+2", "DD-PBE0": "+2"}, "its_mean_energy_of_solution_eV": {"from_its_crystal": {"r²SCAN": -3.64, "r²SCAN+rVV10": -3.91, "PBEsol": -3.56}, "from_the_free_atom": {"r²SCAN": -5.75, "r²SCAN+rVV10": -6.14, "PBEsol": -5.67, "HSE06": -5.58, "DD-PBE0": -5.79}}, "methods_agree_on": {"the_sign_from_its_crystal": true, "the_sign_from_the_free_atom": true}, "by_charge": {"+2": {"mean_from_its_crystal_eV": {"r²SCAN": -3.64, "r²SCAN+rVV10": -3.91, "PBEsol": -3.56}, "mean_from_the_free_atom_eV": {"r²SCAN": -5.75, "r²SCAN+rVV10": -6.14, "PBEsol": -5.67, "HSE06": -5.58, "DD-PBE0": -5.79}, "r²SCAN_lowest_sites": {"cell 1": {"from_its_crystal_eV": -3.71, "charge_correction_in_that_eV": 0.7, "film's_bonds_changed": {"broken": {"Al–O": 9, "Hf–O": 3}, "made": {"Al–O": 5, "Hf–O": 4}}, "neighbours_Å": "O 2.23, O 2.28, O 2.37, O 2.43, O 2.48, O 2.48, O 2.75", "guest's_Bader_charge_e": 1.61, "cell's_moment_μB": 0, "atoms_within_3.6_Å_of_the_guest_xyz": "O 1.48 0.19 -1.66; O -1.39 0.03 1.81; O -2.14 -0.78 -0.66; O 1.82 -1.32 0.93; O -1.67 1.81 0.28; O 2.10 1.27 0.37; O -0.15 -2.74 -0.22; Al 2.86 -0.24 -0.43; Al -2.86 0.39 0.69; Al 1.81 2.06 -1.35; Al -1.23 1.95 2.04; Al 0.76 -2.76 1.27; O 0.13 2.71 -1.59; O 0.51 2.28 2.13; Al -1.92 -2.54 -0.50; Al -1.58 2.52 -1.32; O -2.20 1.26 -2.41; Al -1.15 -1.07 3.14; Al 1.40 -0.69 -3.16"}, "cell 2": {"from_its_crystal_eV": -3.58, "charge_correction_in_that_eV": 0.44, "film's_bonds_changed": {"broken": {"Al–O": 6, "Hf–O": 7}, "made": {"Al–O": 7, "Hf–O": 4}}, "neighbours_Å": "O 2.27, O 2.28, O 2.33, O 2.35, O 2.43, O 2.58, O 2.60, O 2.74", "guest's_Bader_charge_e": 1.58, "cell's_moment_μB": 0, "atoms_within_3.6_Å_of_the_guest_xyz": "O 1.74 1.17 -0.86; O -1.20 1.30 -1.45; O -0.09 -1.80 1.49; O -0.51 -0.93 -2.09; O 1.98 -1.41 0.07; O -2.33 -1.10 -0.15; O -1.58 1.36 1.55; O 1.39 0.41 2.32; Al -1.79 -1.81 1.32; Al 2.89 -0.16 -0.83; Al 1.69 -1.44 2.07; Al -0.36 0.75 -2.97; Al -0.10 1.54 2.79; Al -1.95 -2.00 -1.66; Hf -2.18 2.48 -0.33; Hf 1.30 3.07 -1.33"}}}}, "charges_with_no_value": {"0": "In r²SCAN an electron lies in the film, away from the guest, in most or all of the cells.", "+1": "In r²SCAN an electron lies in the film, away from the guest, in most or all of the cells."}, "doubts": ["Some of these results are doubtful; see the notes after them."], "notes_on_the_results": {"doubts": ["At charge +2 in cell 1, the film ends 1.19 eV lower in r²SCAN once the guest is taken out again, and that gain isn't counted."]}, "run_times": ["the guest's starting places, by geometry alone, 2 runs: 5 to 6 s each on 4 vCPUs (AMD EPYC 9755).", "relaxations with a learned potential, and not DFT, 12 runs (113 atoms): 3 to 14 s each on one shared H100.", "relaxations at each charge, in r²SCAN at the searches' cutoff, in our DFT code, 2 runs (113 atoms): 36 to 49 s each on one H100.", "relaxations at each charge, in r²SCAN at the searches' cutoff, in our DFT code, 6 runs (113 atoms): 121 to 605 s each on 4 vCPUs (AMD EPYC 9755).", "single points in r²SCAN, then r²SCAN+rVV10, then PBEsol, with the search for lower states, in our DFT code, 6 runs (112 to 113 atoms): 82 to 485 s each on 8 vCPUs (AMD EPYC, AMD EPYC 9755).", "single points in HSE06, then DD-PBE0, with the search for lower states, in our DFT code, 2 runs (112 atoms): 20 to 22 s each on one H200.", "relaxations of the film with the guest taken out, in r²SCAN at the searches' cutoff, in our DFT code, 4 runs (112 atoms): 139 to 324 s each on 4 vCPUs (AMD EPYC 9755).", "single points in r²SCAN, with the search for lower states, in our DFT code, 4 runs (112 atoms): 83 to 282 s each on 8 vCPUs (AMD EPYC 9755).", "single points in HSE06, then DD-PBE0, with the search for lower states, in our DFT code, 4 runs (113 atoms): 18 to 44 s each on one H100.", "the free atom in r²SCAN, in our DFT code (1 atoms): 54 s on 8 vCPUs (AMD EPYC).", "the free atom in r²SCAN+rVV10, in our DFT code (1 atoms): 56 s on 8 vCPUs (AMD EPYC).", "the free atom in PBEsol, in our DFT code (1 atoms): 7 s on 8 vCPUs (AMD EPYC).", "the free atom in HSE06, in our DFT code (1 atoms): 33 s on 8 vCPUs (AMD EPYC).", "the free atom in DD-PBE0, in our DFT code (1 atoms): 58 s on 8 vCPUs (AMD EPYC).", "the guest's own crystal, relaxed in r²SCAN, in our DFT code (1 atoms): 35 s on 8 vCPUs (AMD EPYC).", "the guest's own crystal, relaxed in r²SCAN+rVV10, in our DFT code (1 atoms): 47 s on 8 vCPUs (AMD EPYC).", "the guest's own crystal, relaxed in PBEsol, in our DFT code (1 atoms): 14 s on 8 vCPUs (AMD EPYC)."]}